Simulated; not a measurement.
{"formula": "Sc3Pd4P4", "space_group": "Immm", "property": "plasma frequency and Fermi velocity", "method": {"name": "r²SCAN", "program": "The DFT code and BoltzTraP2 26.3.1", "known_error": "In our tests on 28 metals, its plasma frequencies missed the measured ones by 13% in the median and were mostly too high, most of all in the magnets Fe and FeSn, at 1.7 and 2.6 times the measured."}, "notes": ["BoltzTraP2 interpolated the bands from 1483 irreducible k-points. The sums over the Fermi surface are at 300 K, without spin–orbit coupling. The plasma frequency is Drude's, unscreened. All electrons are taken to have one mean free path λ, which isn't calculated. Correlations that make electrons heavier are left out."], "structure": {"cell": {"a": 3.901, "b": 6.839, "c": 12.954}, "sites": [["Sc", "2a", 0, 0, 0], ["Sc", "4j", 0.5, 0, 0.3753], ["Pd", "8l", 0, 0.2981, 0.331], ["P", "4h", 0, 0.1796, 0.5], ["P", "4i", 0, 0, 0.2166]], "relaxed_in": "r²SCAN", "starting_structure": "a calculated one from the Alexandria database"}, "values": {"plasma_frequency_eV": 2.71, "rms_fermi_velocity_1e5_m_per_s": 3.98, "resistivity_times_mean_free_path_1e-16_ohm_m2": 28.7, "lowest_plasma_frequency_eV": 1.46, "highest_plasma_frequency_eV": 3.6, "resistivity_times_mean_free_path_along_best_axis_1e-16_ohm_m2": 17.3, "resistivity_times_mean_free_path_along_worst_axis_1e-16_ohm_m2": 88.3}, "ground_state": {"method": "r²SCAN", "program": "dft", "energy_above_hull_meV_per_atom": 93, "magnetic_order": "none"}, "notes_on_the_results": {"notes": ["The plasma frequency is 3.60 eV along a, 2.65 along b and 1.46 along c, with a root mean square of 2.71. On their own k-mesh, these sums have 0.28 states per eV and atom at the Fermi level.", "The resistivity times λ is 17.3 × 10⁻¹⁶ Ω m² along a, 28.0 along b and 88.3 along c, with a harmonic mean of 28.7."]}, "run_times": {"this_property": ["r²SCAN single point with band energies, 8 runs (11 atoms, 240 k-points): from 5 s (bands at 77 k-points) to 16 s (bands at 320 k-points) on 16 vCPUs, summing to 89 s.", "BoltzTraP2, band interpolation and Boltzmann transport, 4 runs (11 atoms, 5 bands): from 3 s (77 irreducible k-points) to 19 s (1,483 irreducible k-points) on 4 vCPUs (AMD EPYC), summing to 32 s.", "Together these used 26 vCPU-minutes."]}}